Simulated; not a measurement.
{"material": "amorphous Hf₀.₇Ti₀.₃O₂ on Si₃Ge", "family": "amorphous insulators on silicon, germanium and other cubic channels", "design": {"channel": "Si3Ge", "host": "Hf", "guest": "Ti", "share": 0.3, "nitrogen": 0}, "what": "one cell of amorphous Hf₀.₇Ti₀.₃O₂", "formula": "Hf23Ti10O66", "method": "Quenched from the melt with the learned potential PET-MAD, which also gave the vibrations, and relaxed with its cell in r²SCAN (our DFT code). The gap with vibrations is from one snapshot, so its difference from the gap at rest is noisy. A gap is at Γ. It passes over one filled level for every 20 anions, and up to as many empty ones that are spread over fewer than ten atoms. The optical permittivity is from r²SCAN in VASP.", "check_against_measurements": {"summary": "This method failed its check, against internal photoemission from one group on 12 channels and photoemission from seven groups on silicon. Between channels, a change in the insulator's conduction edge over the channel's valence edge was 0.68 eV off (root mean square), where 0.5 was allowed and predicting no change gives 0.70. A change of insulator was 0.69 eV off for electrons, against 0.64, and 0.87 for holes, against 0.92. Without silica, both were about twice as far off as predicting no change. Against internal photoemission, the conduction edges of insulators other than silica lay 0.5 eV too low on silicon, on average, and 0.5 eV too high on germanium. Barriers for holes were 0.7 eV too high on average, and Al₂O₃'s and HfO₂'s on silicon 0.9 to 2.3 eV too high. Nine of the alloy channels weren't compared, SiGe among them. The channel's gap, which the barrier for electrons subtracts, is unchecked, as are the density, the permittivity and the bonds.", "properties": {}}, "caveats": ["By our own rule, a cell is partly crystallised if its cations' strongest Bragg peak is over half a perfect crystal's. Glassy ones have 0.15 to 0.4 of it, and some lie between.", "The hybrid's gaps of these glasses can miss those of real films by about 2 eV either way. Silica's is 9.9 eV against a measured 8.9 (Afanas'ev and Stesmans, 2000)."], "quench_ps": 14.7, "partly_crystallised": false, "density_g_cm3": 7.228, "optical_permittivity_zz": 4.22, "gap_ev": {"r2scan": 3.623, "hse06": 4.876, "dielectric_dependent_pbe0": 5.52, "dielectric_dependent_pbe0_with_vibrations": 5.37}, "cations": {"Hf": {"anions_around": 6.304, "median_bond_angstrom": 2.104}, "Ti": {"anions_around": 5.4, "median_bond_angstrom": 1.931}}, "largest_force_left_ev_angstrom": 0.045, "structure_from_learned_potential": {"lattice_angstrom": [[10.91, 0.0, 0.0], [0.0, 10.91, 0.0], [0.0, 0.0, 10.91]], "sites_fractional": [["O", 0.7929, 0.2195, 0.4823], ["Hf", 0.7698, 0.2656, 0.2923], ["Hf", 0.9682, 0.1067, 0.4999], ["Hf", 0.961, 0.4832, 0.4851], ["O", 0.5656, 0.2614, 0.6309], ["O", 0.8991, 0.9873, 0.0706], ["O", 0.3622, 0.47, 0.3536], ["Hf", 0.2391, 0.3856, 0.4746], ["Hf", 0.5026, 0.7787, 0.1006], ["Ti", 0.7808, 0.4845, 0.7219], ["O", 0.849, 0.5963, 0.8456], ["O", 0.7618, 0.715, 0.3641], ["Hf", 0.2727, 0.4153, 0.9673], ["Ti", 0.0267, 0.4077, 0.1984], ["O", 0.1576, 0.5303, 0.5592], ["O", 0.3239, 0.698, 0.6693], ["O", 0.0606, 0.7701, 0.689], ["O", 0.0523, 0.7992, 0.9429], ["Hf", 0.8079, 0.6007, 0.0338], ["O", 0.1646, 0.4823, 0.1095], ["Ti", 0.6769, 0.891, 0.6884], ["Hf", 0.9237, 0.7681, 0.803], ["O", 0.4536, 0.1726, 0.1863], ["O", 0.6067, 0.9404, 0.0999], ["O", 0.5266, 0.809, 0.7048], ["O", 0.6823, 0.0597, 0.6317], ["O", 0.7048, 0.4468, 0.9817], ["O", 0.8584, 0.2266, 0.1313], ["O", 0.2744, 0.8951, 0.5539], ["Hf", 0.0647, 0.3057, 0.7136], ["O", 0.3893, 0.3901, 0.1324], ["O", 0.1139, 0.4805, 0.3349], ["Ti", 0.3714, 0.8954, 0.698], ["O", 0.9101, 0.124, 0.3192], ["O", 0.5353, 0.6149, 0.4658], ["O", 0.2266, 0.7293, 0.367], ["O", 0.1267, 0.0517, 0.4239], ["Hf", 0.2596, 0.1714, 0.1707], ["O", 0.2557, 0.2396, 0.0088], ["O", 0.487, 0.2217, 0.8555], ["O", 0.464, 0.7342, 0.9273], ["O", 0.9815, 0.6715, 0.4796], ["Ti", 0.8522, 0.7835, 0.495], ["O", 0.4466, 0.4693, 0.9102], ["O", 0.4085, 0.6204, 0.1481], ["O", 0.9082, 0.9353, 0.5086], ["Hf", 0.8412, 0.3116, 0.964], ["O", 0.6397, 0.6409, 0.1047], ["O", 0.0523, 0.319, 0.5065], ["Hf", 0.5671, 0.4582, 0.5441], ["O", 0.618, 0.3657, 0.1966], ["O", 0.9186, 0.6696, 0.1638], ["Ti", 0.6332, 0.1583, 0.5002], ["O", 0.922, 0.4519, 0.0707], ["O", 0.8198, 0.7854, 0.9891], ["O", 0.3271, 0.008, 0.2997], ["O", 0.0866, 0.2514, 0.1978], ["O", 0.2595, 0.6039, 0.8932], ["O", 0.6673, 0.1107, 0.3173], ["Hf", 0.1735, 0.7149, 0.5604], ["O", 0.2359, 0.3473, 0.7922], ["O", 0.1529, 0.7375, 0.1382], ["O", 0.9979, 0.3043, 0.8816], ["O", 0.5152, 0.8283, 0.2894], ["O", 0.5991, 0.5345, 0.717], ["Hf", 0.5197, 0.0201, 0.2651], ["Hf", 0.1969, 0.8825, 0.254], ["Hf", 0.6406, 0.1666, 0.7871], ["Ti", 0.9821, 0.0884, 0.1778], ["O", 0.7955, 0.746, 0.6552], ["Hf", 0.2375, 0.7705, 0.9624], ["O", 0.0027, 0.1444, 0.6741], ["O", 0.489, 0.0715, 0.4478], ["Hf", 0.3833, 0.2578, 0.7118], ["O", 0.8208, 0.9201, 0.7981], ["Hf", 0.2988, 0.071, 0.4862], ["O", 0.6645, 0.864, 0.5121], ["Hf", 0.5443, 0.4817, 0.0698], ["O", 0.0106, 0.898, 0.2492], ["O", 0.1474, 0.0323, 0.1352], ["Hf", 0.2546, 0.5849, 0.2452], ["O", 0.7629, 0.4807, 0.5495], ["O", 0.9496, 0.4533, 0.6749], ["O", 0.8905, 0.4093, 0.3207], ["O", 0.609, 0.9844, 0.8352], ["O", 0.7584, 0.3301, 0.7806], ["O", 0.2452, 0.2268, 0.5833], ["Ti", 0.6088, 0.7494, 0.4071], ["O", 0.5787, 0.3213, 0.4107], ["O", 0.3367, 0.863, 0.104], ["O", 0.3058, 0.2471, 0.3501], ["Hf", 0.7412, 0.9635, 0.9698], ["Ti", 0.4577, 0.3268, 0.2772], ["Hf", 0.4397, 0.6221, 0.7889], ["O", 0.2827, 0.8916, 0.8328], ["O", 0.39, 0.4172, 0.6004], ["O", 0.7529, 0.1472, 0.9352], ["O", 0.3875, 0.0666, 0.6699], ["Ti", 0.9737, 0.8096, 0.106]]}, "structure_after_r2scan": {"lattice_angstrom": [[10.759, 0.228, 0.143], [0.228, 10.787, -0.097], [0.143, -0.097, 11.172]], "sites_fractional": [["O", 0.7942, 0.2176, 0.4848], ["Hf", 0.7669, 0.2705, 0.2954], ["Hf", 0.9683, 0.1075, 0.4939], ["Hf", 0.9567, 0.484, 0.4831], ["O", 0.5711, 0.2616, 0.6276], ["O", 0.8977, 0.9895, 0.0659], ["O", 0.3608, 0.4715, 0.3496], ["Hf", 0.2383, 0.3826, 0.4681], ["Hf", 0.5034, 0.7818, 0.1054], ["Ti", 0.78, 0.4843, 0.7231], ["O", 0.8464, 0.5954, 0.8449], ["O", 0.7677, 0.7062, 0.3735], ["Hf", 0.2758, 0.4128, 0.9653], ["Ti", 0.0248, 0.4153, 0.1973], ["O", 0.1557, 0.5274, 0.5577], ["O", 0.325, 0.6927, 0.6721], ["O", 0.0632, 0.7715, 0.6907], ["O", 0.0517, 0.797, 0.9464], ["Hf", 0.8083, 0.6022, 0.0323], ["O", 0.1636, 0.4867, 0.1078], ["Ti", 0.6741, 0.8902, 0.6968], ["Hf", 0.9266, 0.766, 0.8066], ["O", 0.4606, 0.1708, 0.187], ["O", 0.6039, 0.9436, 0.1001], ["O", 0.5235, 0.8056, 0.7166], ["O", 0.6844, 0.0547, 0.6331], ["O", 0.7057, 0.4486, 0.9798], ["O", 0.8503, 0.2265, 0.1303], ["O", 0.2775, 0.8889, 0.5559], ["Hf", 0.0669, 0.3038, 0.708], ["O", 0.3894, 0.3901, 0.1317], ["O", 0.1103, 0.4854, 0.3327], ["Ti", 0.3659, 0.8908, 0.7017], ["O", 0.9208, 0.1395, 0.3172], ["O", 0.5338, 0.6105, 0.4629], ["O", 0.2205, 0.7323, 0.3679], ["O", 0.1299, 0.0315, 0.4176], ["Hf", 0.2642, 0.1715, 0.1671], ["O", 0.262, 0.2378, 0.0092], ["O", 0.4829, 0.2263, 0.8437], ["O", 0.4704, 0.7301, 0.9367], ["O", 0.9822, 0.6733, 0.4862], ["Ti", 0.8477, 0.7854, 0.5003], ["O", 0.4497, 0.469, 0.9152], ["O", 0.4067, 0.6239, 0.1504], ["O", 0.8985, 0.9402, 0.5022], ["Hf", 0.842, 0.3086, 0.964], ["O", 0.6419, 0.6399, 0.1125], ["O", 0.0513, 0.317, 0.498], ["Hf", 0.568, 0.4551, 0.5431], ["O", 0.6175, 0.3706, 0.1973], ["O", 0.9169, 0.6706, 0.1606], ["Ti", 0.6385, 0.1519, 0.5006], ["O", 0.9223, 0.4485, 0.0683], ["O", 0.8164, 0.7866, 0.9892], ["O", 0.3331, 0.0049, 0.302], ["O", 0.0861, 0.258, 0.191], ["O", 0.2613, 0.6084, 0.8975], ["O", 0.6781, 0.1044, 0.3217], ["Hf", 0.1769, 0.712, 0.5616], ["O", 0.237, 0.347, 0.7915], ["O", 0.1506, 0.7435, 0.1436], ["O", 0.9978, 0.2974, 0.8726], ["O", 0.5268, 0.8284, 0.2897], ["O", 0.5941, 0.5305, 0.7145], ["Hf", 0.5286, 0.0207, 0.2684], ["Hf", 0.1899, 0.891, 0.2635], ["Hf", 0.6446, 0.1706, 0.7838], ["Ti", 0.9788, 0.0916, 0.1727], ["O", 0.7977, 0.749, 0.6614], ["Hf", 0.239, 0.7756, 0.9714], ["O", 0.0055, 0.1436, 0.6625], ["O", 0.4901, 0.0746, 0.449], ["Hf", 0.3828, 0.2551, 0.7008], ["O", 0.8234, 0.9221, 0.8024], ["Hf", 0.3009, 0.0605, 0.4861], ["O", 0.6555, 0.8547, 0.5215], ["Hf", 0.5426, 0.4854, 0.0714], ["O", 0.9998, 0.9087, 0.2448], ["O", 0.1487, 0.0347, 0.138], ["Hf", 0.2487, 0.5881, 0.2434], ["O", 0.7638, 0.4796, 0.5514], ["O", 0.9504, 0.4535, 0.6715], ["O", 0.8859, 0.4127, 0.321], ["O", 0.6083, 0.9885, 0.8369], ["O", 0.7606, 0.33, 0.7802], ["O", 0.2431, 0.2233, 0.5781], ["Ti", 0.6091, 0.7448, 0.4098], ["O", 0.5852, 0.3196, 0.4063], ["O", 0.3346, 0.8665, 0.11], ["O", 0.301, 0.2487, 0.3409], ["Hf", 0.7387, 0.9679, 0.9705], ["Ti", 0.4575, 0.331, 0.2733], ["Hf", 0.4398, 0.6237, 0.7963], ["O", 0.2804, 0.8897, 0.8387], ["O", 0.3882, 0.4092, 0.5878], ["O", 0.7474, 0.1517, 0.9345], ["O", 0.3862, 0.0598, 0.6679], ["Ti", 0.9714, 0.812, 0.1067]]}, "run_times": ["r²SCAN and HSE06 on the channel's crystal in our DFT code (8 atoms): 120 s on 16 vCPUs (Intel Xeon).", "melt, quench and vibrations of the glass with PET-MAD, 6 runs (99 atoms): 1,071 to 1,687 s each on 4 vCPUs (AMD EPYC, Intel Xeon).", "r²SCAN relaxation of the glass in our DFT code, 6 runs (99 atoms): 210 to 593 s each on 16 vCPUs (AMD EPYC).", "levels of the glass in our DFT code, once with HSE06 and twice with dielectric-dependent PBE0, 6 runs (99 atoms): 359 to 707 s each on 16 vCPUs (AMD EPYC, Intel Xeon).", "melt and quench of the insulator on the channel with PET-MAD, 10 runs (215 atoms): 552 to 2,892 s each on 16 vCPUs (AMD EPYC, Intel Xeon).", "r²SCAN relaxation of the stack in our DFT code, 10 runs (215 atoms): 190 to 513 s each on 16 vCPUs (AMD EPYC, Intel Xeon)."]}